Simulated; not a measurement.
{"material": "amorphous Al₅₈Si₃₅Ba₇ oxide", "nominal_atomic_percent": {"Al": 21.97, "Ba": 2.65, "O": 62.12, "Si": 13.26}, "how_its_cells_were_made": "The learned potential PET-MAD-S 1.6 cooled 6 melts of about 100 atoms (starting temperature 3600 to 4300 K) at 79 to 94 K/ps, with its pressure corrected to DFT's, to 45% of their starting temperature, and then to 300 K in a few ps. VASP, in r²SCAN+rVV10 without spin, then relaxed each glass's atoms and volume at 0 K. Springs kept the hot anions from pairing. So fast a quench leaves more disorder than a real glass has, and the composition may really crystallise or unmix.", "cell": "Number 3 of 6. One cell's values scatter about the glass's.", "atoms_in_the_cell": {"Al": 22, "Ba": 3, "O": 62, "Si": 13}, "structure": {"method": "A learned potential's quench, last relaxed in r²SCAN+rVV10 by our DFT code.", "cubic_cell_side_angstrom": 10.835, "positions_angstrom": {"Al": [[10.21, 10.44, 10.39], [1.51, 10.43, 4.75], [3.26, 9.39, 7.46], [8.64, 10.71, 4.63], [8.58, 3.25, 5.71], [6.37, 8.92, 6.07], [1.34, 0.96, 8.48], [4.95, 6.33, 4.95], [9.6, 5.46, 10.09], [1.71, 2.87, 3.44], [2.38, 3.88, 9.62], [2.53, 4.47, 6.07], [1.29, 7.34, 6.54], [8.16, 9.91, 7.81], [10.27, 8.4, 4.35], [10.28, 4.87, 7.1], [10.34, 2.79, 9.66], [6.61, 8.44, 0.85], [5.29, 3.02, 10.51], [8.16, 6.52, 5.45], [0.74, 7.69, 1.18], [3.8, 6.29, 7.8]], "Ba": [[8.05, 1.84, 1.34], [5.07, 2.54, 4.78], [3.67, 6.67, 0.34]], "O": [[9.28, 1.5, 5.13], [7.18, 4.41, 1.88], [3.17, 9.2, 9.24], [0.51, 3.86, 2.62], [9.79, 6.69, 8.84], [1.91, 6.96, 2.37], [1.98, 4.3, 0.43], [4.07, 5.41, 6.27], [10.13, 3.76, 0.31], [6.11, 9.62, 1.98], [1.14, 10.74, 9.93], [10.73, 8.5, 10.54], [10.48, 8.23, 2.48], [9.68, 1.26, 9.99], [5.32, 1.88, 7.46], [2.24, 9.48, 3.46], [2.81, 5.36, 8.87], [5.11, 2.05, 1.09], [3.41, 0.17, 0.5], [7.28, 0.36, 8.48], [10.57, 10.11, 4.78], [1.21, 2.6, 9.2], [2.11, 8.76, 0.7], [0.23, 0.98, 7.16], [2.68, 2.0, 2.31], [4.6, 0.53, 3.06], [5.4, 4.69, 0.04], [8.31, 8.31, 0.93], [1.12, 1.51, 4.62], [5.57, 9.59, 4.69], [9.51, 9.59, 8.86], [3.77, 7.3, 4.17], [5.15, 6.89, 8.68], [5.08, 9.24, 7.41], [7.63, 3.44, 4.24], [0.62, 8.33, 7.8], [9.64, 10.5, 1.27], [5.92, 8.88, 10.15], [3.87, 2.88, 9.45], [7.71, 2.62, 7.07], [5.62, 5.03, 3.96], [6.71, 2.58, 9.63], [2.96, 7.63, 7.04], [6.1, 6.8, 1.23], [7.88, 10.0, 6.07], [2.64, 3.86, 4.48], [2.4, 10.14, 6.18], [7.26, 8.39, 7.87], [8.1, 6.05, 3.77], [6.42, 7.14, 5.64], [0.04, 6.02, 0.64], [10.48, 3.33, 6.08], [3.05, 0.73, 8.21], [1.08, 5.52, 6.62], [8.71, 5.03, 6.28], [9.5, 7.56, 5.65], [7.18, 0.58, 3.67], [8.61, 9.27, 3.52], [9.98, 4.24, 8.72], [2.96, 3.04, 7.01], [1.13, 7.66, 4.8], [7.94, 5.52, 10.51]], "Si": [[10.39, 8.17, 8.97], [2.51, 9.91, 10.51], [10.77, 1.73, 5.78], [2.36, 7.87, 3.65], [5.91, 10.39, 3.36], [9.17, 9.11, 1.99], [5.82, 8.35, 8.65], [6.86, 1.86, 8.18], [3.9, 1.14, 1.7], [0.53, 4.49, 1.15], [6.71, 5.41, 0.66], [3.82, 2.1, 7.98], [7.16, 4.8, 3.47]]}}, "density": {"method": "The volume that VASP's r²SCAN+rVV10 gave after the learned potential's quench.", "known_error": "It was 4% from the measured density (root mean square) in 45 oxide glasses and dense films.", "g_per_cm3": 3.08}, "thermal_conductivity": {"method": "Calculated by the harmonic theory of Allen and Feldman, in r²SCAN+rVV10 without spin, by our plane-wave PAW DFT code. That relaxed the cell's atoms again at its volume, to 0.003 eV/Å, and found its force constants by perturbation theory, at 500 eV and Γ. They were interpolated to 4×4×4 wavevectors, with the long-ranged forces of the Born charges. A mode's diffusivity sums its couplings to the others by the heat flux, and we gave that sum's delta function a Gaussian's standard deviation of 1.5 meV, which is four spacings of the lower half of the modes. The modes have Bose–Einstein statistics, and the structure is frozen at every temperature. Anharmonicity, the long free paths of sound waves, any electrons' heat and a film's interfaces are left out.", "known_error": "It usually reads low, and it failed its check on films. For about 55 bulk oxide glasses at room temperature, it gave a median 0.8 of the measured value, and 0.65 to 1.1 for eight in ten. About a quarter of those were measured as diffusivities, which we multiplied by our own heat capacities. For 19 oxide and nitride films the median was 0.8 too, but that range was 0.5 to 1.6, and it predicted the changes between one laboratory's films no better than assuming none. In–Zn and In–Ga–Zn oxides read 0.45 to 0.75, and no oxide of Hf or Zr could be checked. Other temperatures are nearly unchecked, and the cold values can be much lower still, as Si₃N₄'s was at 100 K.", "at_300_k_w_per_m_k": 1.05, "along_x_y_and_z_at_300_k_w_per_m_k": [1.01, 1.02, 1.11], "by_temperature_w_per_m_k": {"100 K": 0.464, "150 K": 0.687, "200 K": 0.847, "250 K": 0.962, "300 K": 1.05, "400 K": 1.16, "500 K": 1.22, "600 K": 1.26}}, "dielectric_response": {"method": "Perturbation theory in r²SCAN+rVV10 by our DFT code, on a shifted 2×2×2 mesh, with the ions' part from the harmonic modes at Γ. One soft mode can dominate that part in a cell.", "known_error": "These weren't themselves checked against measurements. In 356 oxide cells both constants were a median 2% above those of a method in VASP, whose static constant erred by about 25% against measured oxides. That one was 1.6 to 1.8 times too high for five of nine films with much La or Zr, and only 0.4 to 0.6 of the four highest measured constants, those of Nb₂O₅, SrTa₂O₆, LaLuO₃ and a bismuth borate.", "electronic_dielectric_constant": 2.6, "static_dielectric_constant": 7.39, "mean_born_charges_e": {"Al": 2.74, "Ba": 2.63, "O": -1.76, "Si": 3.12}}, "run_times": ["r²SCAN+rVV10 relaxation, perturbation theory with a field and Allen–Feldman sums in our DFT code (100 atoms): 376 s on 16 vCPUs (AMD EPYC)."]}